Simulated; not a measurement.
{"formula": "KOs2O6", "space_group": "Fd-3m", "property": "sound speeds, the Debye temperature, and rough estimates of the thermal conductivity", "method": {"name": "Christoffel's equation for sound, starting from the crystal as relaxed in RPBE", "program": "dft", "run_in": "RPBE", "by_quantity": ["Debye temperature, longitudinal speed of sound, transverse speed of sound: RPBE, from the elastic constants"], "in_general": "The elastic constants, from strained cells in the ground state's own method, give the speeds and the Debye temperature. Cahill's model gives the conductivity of a glass, and Slack's formula a rough one for the crystal, with no scattering calculated and the anharmonicity guessed from Poisson's ratio. In our test on 51 measured crystals, with r²SCAN's elastic constants, Slack's was typically off by a factor of 2.6, either way. The ground state's own program gives the stresses. Our own scripts fit the elastic constants to them, and apply the published formulas."}, "values": {"longitudinal_sound_speed_of_a_polycrystal_in_km/s": 6.02, "shear_sound_speed_of_a_polycrystal_in_km/s": 3.53, "Debye_mean_of_the_sound_speeds_in_km/s": 3.9, "highest_sound_speed_in_any_direction_in_km/s": 6.22, "lowest_sound_speed_in_any_direction_in_km/s": 3.18, "acoustic_impedance_of_a_polycrystal_in_MRayl": 38.2, "Debye_temperature_from_the_elastic_constants_in_K": 471, "least_lattice_thermal_conductivity_at_300_K_by_Cahill's_model_in_W/(m_K)": 1.03, "lattice_thermal_conductivity_at_300_K_by_Slack's_formula_in_W/(m_K)": null}, "structure": {"origin_choice": 2, "cell": {"a": 10.254}, "sites": [["K", "8a", 0.125, 0.125, 0.125], ["Os", "16d", 0.5, 0.5, 0.5], ["O", "48f", 0.435, 0.125, 0.125]], "relaxed_in": "RPBE", "starting_structure": "a measured one from the Crystallography Open Database"}, "notes_on_the_results": {"notes": ["Sound, from the elastic constants by the DFT code's RPBE: in a polycrystal 6.02 km/s lengthwise and 3.53 in shear, from a bulk modulus of 125 GPa, a shear modulus of 79.0 GPa and a density of 6.35 g/cm³. Its acoustic impedance is 38.2 MRayl.", "The three waves' speeds in km/s are 5.75, 3.78 and 3.78 along a. Over all directions they range from 3.18 to 6.22.", "Debye temperature: 471 K, from a mean speed of 3.90 km/s, which is over the single crystal's directions and weights the slowest waves most.", "Cahill's model gives 1.03 W/(m K) at 300 K for the conductivity that its lattice would have as a glass, which is roughly the least that it could have.", "In RPBE it is a metal, whose electrons carry and scatter heat, so Slack's estimate is left out."]}, "run_times": {"this_calculation": ["RPBE relaxation in a fixed cell for the elastic constants, 2 runs (18 atoms, 10×10×10 k-mesh, 5 steps): 47 s to 1.9 min each on 16 vCPUs."]}}